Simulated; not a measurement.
{"formula": "LuAlO3", "space_group": "Pnma", "property": "phonon spectrum", "method": {"name": "harmonic phonons by finite displacements in r²SCAN", "program": "The DFT code for the forces and phonopy 4.13 for the interpolation, with our own scripts for the force constants and sums", "known_error": "In our tests of r²SCAN on insulators without moments, the highest optical frequency at Γ, without any longitudinal shift, was typically 1.3% from the measured one (91 crystals) and the entropy at 298 K 1.2% (62), with nine in ten within about 6 and 4%, but one soft polar mode was 30% too low."}, "notes": ["The force constants are from frozen waves at 12 distinct wavevectors, on a superlattice that is at least 10 Å across.", "The LO–TO splitting is from Born charges and ε∞ found by perturbation theory with r²SCAN.", "The optical frequencies at Γ are without the shift of the longitudinal modes.", "The sums over the modes are given whether or not the crystal survives to each temperature, and leave out anharmonicity and thermal expansion.", "An instability between the calculated wavevectors could be missed, as could a weak one to a uniform strain.", "The Debye temperature is that of a Debye spectrum with the same mean frequency, and can lie far from the usual one, which rests on the sound waves.", "The dispersion's lines are in the reciprocal axes of the conventional cell, and run from Γ up to the wave that doubles the primitive cell. A point with * is interpolated, which is least sure for the lowest branches, and can make a real mode imaginary. At ζ = 0 the longitudinal modes have their shift for that direction.", "Wavevectors q are in the reciprocal axes of the conventional cell.", "The remaining notes are on the crystal's structure and ground state.", "The gap in r²SCAN is typically 20 to 30% too narrow, by our tests."], "caution": "The crystal's structure or ground state is in some doubt; see the notes after the results.", "structure": {"cell": {"a": 5.33, "b": 7.307, "c": 5.094}, "sites": [["Lu", "4c", 0.0632, 0.25, 0.484], ["Al", "4a", 0, 0, 0], ["O", "4c", 0.471, 0.25, 0.5971], ["O", "8d", 0.2007, 0.5504, 0.6992]], "relaxed_in": "r²SCAN", "starting_structure": "a calculated one from the Materials Project"}, "values": {"has_imaginary_modes": false, "highest_frequency_cm-1": 758, "optical_frequencies_at_gamma_cm-1": [97, 116, 117, 122, 133, 136, 144, 163, 165, 202, 214, 236, 242, 268, 291, 295, 334, 348, 349, 366, 367, 381, 388, 392, 397, 398, 420, 432, 437, 441, 443, 449, 450, 451, 464, 468, 468, 487, 487, 498, 511, 546, 555, 562, 567, 588, 600, 603, 606, 631, 633, 649, 661, 673, 683, 697, 728], "highest_longitudinal_frequency_at_gamma_cm-1": 758, "frequencies_at_zone_boundary_cm-1": {"q = (0, 1/2, 0)": [82, 82, 89, 89, 114, 114, 120, 120, 142, 142, 148, 148, 224, 224, 250, 250, 289, 289, 312, 312, 333, 333, 367, 367, 371, 371, 415, 415, 421, 421, 432, 432, 445, 445, 446, 446, 473, 473, 478, 478, 487, 487, 541, 541, 551, 551, 560, 560, 590, 590, 619, 619, 632, 632, 642, 642, 725, 725, 735, 735], "q = (1/2, 0, 1/2)": [84, 84, 104, 104, 105, 105, 113, 113, 124, 124, 168, 168, 253, 253, 280, 280, 296, 296, 333, 333, 342, 342, 356, 356, 367, 367, 375, 375, 399, 399, 432, 432, 447, 447, 467, 467, 468, 468, 474, 474, 479, 479, 539, 539, 557, 557, 585, 585, 599, 599, 629, 629, 647, 647, 671, 671, 690, 690, 706, 706], "q = (1/2, 0, 0)": [92, 92, 101, 101, 116, 116, 124, 124, 132, 132, 138, 138, 237, 237, 273, 273, 300, 300, 314, 314, 341, 341, 363, 363, 363, 363, 379, 379, 394, 394, 449, 449, 462, 462, 464, 464, 491, 491, 496, 496, 509, 509, 512, 512, 544, 544, 555, 555, 599, 599, 628, 628, 637, 637, 638, 638, 720, 720, 723, 723], "q = (1/2, 1/2, 0)": [93, 93, 93, 93, 108, 108, 108, 108, 142, 142, 142, 142, 267, 267, 267, 267, 295, 295, 295, 295, 354, 354, 354, 354, 370, 370, 370, 370, 430, 430, 430, 430, 466, 466, 466, 466, 489, 489, 489, 489, 510, 510, 510, 510, 572, 572, 572, 572, 585, 585, 585, 585, 624, 624, 624, 624, 736, 736, 736, 736], "q = (1/2, 1/2, 1/2)": [95, 95, 95, 95, 108, 108, 108, 108, 144, 144, 144, 144, 296, 296, 296, 296, 314, 314, 314, 314, 321, 321, 321, 321, 384, 384, 384, 384, 401, 401, 401, 401, 458, 458, 458, 458, 498, 498, 498, 498, 504, 504, 504, 504, 553, 553, 553, 553, 615, 615, 615, 615, 649, 649, 649, 649, 711, 711, 711, 711], "q = (0, 0, 1/2)": [98, 98, 99, 99, 99, 99, 123, 123, 129, 129, 150, 150, 243, 243, 266, 266, 311, 311, 312, 312, 344, 344, 347, 347, 356, 356, 400, 400, 417, 417, 445, 445, 450, 450, 455, 455, 468, 468, 490, 490, 491, 491, 521, 521, 524, 524, 554, 554, 585, 585, 638, 638, 640, 640, 652, 652, 723, 723, 726, 726], "q = (0, 1/2, 1/2)": [98, 98, 108, 108, 111, 111, 115, 115, 120, 120, 137, 137, 256, 256, 266, 266, 299, 299, 318, 318, 335, 335, 352, 352, 379, 379, 381, 381, 418, 418, 437, 437, 446, 446, 463, 463, 483, 483, 483, 483, 500, 500, 509, 509, 548, 548, 568, 568, 577, 577, 594, 594, 635, 635, 650, 650, 729, 729, 739, 739]}, "dispersion_cm-1": {"(ζ, 0, 0)": {"ζ = 0": [0, 0, 0, 97, 116, 117, 123, 133, 136, 144, 163, 165, 202, 214, 236, 268, 280, 291, 295, 334, 349, 357, 366, 367, 381, 390, 392, 397, 398, 420, 432, 437, 441, 447, 449, 451, 464, 468, 468, 487, 487, 498, 511, 546, 548, 562, 567, 588, 600, 603, 606, 621, 633, 649, 661, 673, 683, 697, 728, 745], "ζ = 1/4*": [54, 66, 87, 101, 113, 119, 125, 129, 133, 141, 144, 150, 213, 234, 242, 281, 289, 295, 309, 327, 329, 347, 366, 367, 368, 380, 382, 393, 393, 419, 443, 444, 449, 455, 461, 461, 470, 475, 488, 494, 494, 500, 506, 534, 541, 544, 571, 578, 586, 599, 625, 629, 630, 642, 646, 667, 695, 705, 728, 739], "ζ = 1/2": [92, 92, 101, 101, 116, 116, 124, 124, 132, 132, 138, 138, 237, 237, 273, 273, 300, 300, 314, 314, 341, 341, 363, 363, 363, 363, 379, 379, 394, 394, 449, 449, 462, 462, 464, 464, 491, 491, 496, 496, 509, 509, 512, 512, 544, 544, 555, 555, 599, 599, 628, 628, 637, 637, 638, 638, 720, 720, 723, 723]}, "(0, ζ, 0)": {"ζ = 0": [0, 0, 0, 97, 116, 117, 122, 133, 136, 144, 163, 165, 214, 236, 242, 266, 269, 291, 295, 334, 348, 349, 366, 367, 381, 388, 392, 397, 398, 420, 434, 437, 441, 443, 451, 451, 464, 468, 468, 476, 487, 498, 511, 546, 555, 562, 567, 588, 597, 600, 606, 617, 631, 633, 661, 673, 683, 697, 728, 758], "ζ = 1/4*": [46, 50, 70, 99, 111, 113, 121, 129, 140, 141, 158, 158, 217, 232, 244, 262, 275, 292, 298, 328, 338, 358, 360, 367, 373, 379, 383, 418, 418, 419, 432, 434, 440, 444, 448, 458, 461, 470, 479, 483, 487, 490, 507, 553, 553, 559, 561, 584, 586, 601, 606, 621, 628, 631, 651, 655, 709, 710, 729, 752], "ζ = 1/2": [82, 82, 89, 89, 114, 114, 120, 120, 142, 142, 148, 148, 224, 224, 250, 250, 289, 289, 312, 312, 333, 333, 367, 367, 371, 371, 415, 415, 421, 421, 432, 432, 445, 445, 446, 446, 473, 473, 478, 478, 487, 487, 541, 541, 551, 551, 560, 560, 590, 590, 619, 619, 632, 632, 642, 642, 725, 725, 735, 735]}, "(0, 0, ζ)": {"ζ = 0": [0, 0, 0, 97, 116, 117, 122, 133, 136, 144, 163, 165, 202, 236, 242, 268, 274, 291, 295, 334, 348, 349, 366, 367, 384, 388, 392, 398, 405, 420, 432, 441, 443, 449, 451, 451, 464, 467, 468, 468, 487, 487, 510, 546, 555, 562, 567, 583, 600, 603, 606, 631, 633, 648, 649, 673, 683, 697, 728, 753], "ζ = 1/4": [56, 63, 96, 101, 103, 119, 125, 129, 130, 136, 144, 159, 211, 253, 270, 272, 283, 283, 288, 331, 334, 340, 356, 373, 375, 381, 385, 413, 422, 425, 429, 434, 447, 451, 455, 464, 464, 466, 467, 470, 484, 502, 514, 525, 536, 546, 556, 575, 589, 609, 617, 629, 635, 646, 650, 669, 703, 704, 730, 744], "ζ = 1/2": [98, 98, 99, 99, 99, 99, 123, 123, 129, 129, 150, 150, 243, 243, 266, 266, 311, 311, 312, 312, 344, 344, 347, 347, 356, 356, 400, 400, 417, 417, 445, 445, 450, 450, 455, 455, 468, 468, 490, 490, 491, 491, 521, 521, 524, 524, 554, 554, 585, 585, 638, 638, 640, 640, 652, 652, 723, 723, 726, 726]}}, "density_of_states": {"bin_width_cm-1": 40, "percent_of_modes": [0, 1, 11, 8, 0, 1, 5, 7, 7, 7, 6, 10, 9, 6, 5, 8, 3, 3, 4]}, "mean_frequency_cm-1": 402, "mean_frequency_by_element_cm-1": {"Lu": 137, "Al": 431, "O": 481}, "debye_temperature_of_the_mean_frequency_K": 771, "widest_gap_cm-1": 34, "branch_groups": [{"branches": 12, "range_cm-1": [0, 168], "kinetic_energy_percent": {"Lu": 92}}, {"branches": 48, "range_cm-1": [202, 758], "kinetic_energy_percent": {"O": 74, "Al": 24}}], "zero_point_energy_meV_per_atom": 74.8, "vibrational_free_energy_meV_per_atom": {"50 K": 75, "100 K": 73, "200 K": 66, "298 K": 53, "600 K": -23, "1000 K": -178}, "vibrational_entropy_J_per_K_mol_atoms": {"50 K": 1.0, "100 K": 3.6, "200 K": 10.1, "298 K": 16.4, "600 K": 30.9, "1000 K": 43.0}, "isochoric_heat_capacity_J_per_K_mol_atoms": {"50 K": 2.3, "100 K": 5.9, "200 K": 13.4, "298 K": 18.0, "600 K": 22.8, "1000 K": 24.1}, "isochoric_specific_heat_at_298_K_J_per_g_K": 0.359, "mean_on_site_force_constant_N_per_m": {"Lu": 261, "Al": 321, "O": 238}, "rms_displacement_along_one_axis_at_298_K_Å": {"Lu": 0.059, "Al": 0.056, "O": 0.065}, "rms_displacement_along_one_axis_at_0_K_Å": {"Lu": 0.029, "Al": 0.041, "O": 0.05}, "rms_displacement_by_axis_at_298_K_Å": {"Lu": {"a": 0.056, "b": 0.06, "c": 0.06}, "Al": {"a": 0.057, "b": 0.054, "c": 0.056}, "O": {"a": 0.064, "b": 0.065, "c": 0.065}}}, "ground_state": {"method": "r²SCAN", "program": "dft", "energy_above_hull_meV_per_atom": 8, "magnetic_order": "none"}, "notes_on_the_results": {"notes": ["The zone's boundary is listed only where a wave doubles the cell. The softest mode there has 83% of its kinetic energy on Lu and 11% on O, and moves the atoms mostly along c. Lu moves furthest.", "The remaining notes are on the crystal's structure and ground state.", "Learned potentials relaxed some other structures of this formula and put them higher, and DFT didn't calculate them, so one may still be lower."]}, "run_times": {"this_property": ["r²SCAN single point, 21 runs (20 atoms, 64 k-points): 26 to 49 s each on 4 vCPUs (AMD EPYC), summing to 15 min.", "r²SCAN single point, 60 runs (40 atoms, 32 k-points): 23 to 33 s each on 16 vCPUs (AMD EPYC), summing to 28 min.", "r²SCAN single point, 34 runs (80 atoms, 16 k-points): 34 to 46 s each on 16 vCPUs (AMD EPYC), summing to 22 min.", "r²SCAN DFPT permittivity and Born charges with their ground state (20 atoms, 54 k-points, further k-points of its own for the field's response): 44 s on 4 vCPUs (Intel Xeon Platinum 8259CL).", "phonopy, phonon spectrum and thermal properties from given force constants (20 atoms): 5 s on 4 vCPUs (AMD EPYC).", "phonopy, phonon density of states from given force constants (20 atoms): 3 s on 4 vCPUs (AMD EPYC).", "phonopy, phonon dispersion from given force constants (20 atoms): 2 s on 4 vCPUs (AMD EPYC).", "Together these used 14 vCPU-hours."]}}